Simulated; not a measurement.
{"formula": "RbV(SO4)2", "space_group": "R-3", "property": "band gap", "method": {"name": "HSE06, without phonons or spin–orbit coupling", "program": "dft", "known_error": "In our tests on seven magnetic oxides of Ti or V, HSE06's gap was 0.9 to 2.2 eV wider than the measured one."}, "notes": ["The least direct gap is taken within one spin.", "Excitations within a partly filled d shell can absorb light far below this gap.", "Coordinates of k are in the reciprocal axes of the conventional cell.", "The remaining notes are on the crystal's structure and ground state.", "r²SCAN+U can choose the wrong magnetic order, or give one to a crystal that really has none."], "caution": "The crystal's structure or ground state is in some doubt; see the notes after the results.", "values": {"band_gap_eV": 3.32, "gap_type": "indirect", "valence_top_at": "zone-boundary point k = (0, 0.5, 1)", "conduction_bottom_at": "Γ", "least_direct_gap_eV": 3.48, "least_direct_gap_at": "zone-boundary point k = (0, 0.5, 1)", "sizes_of_the_largest_moments_within_atomic_spheres_μB": {"V": 1.58}}, "structure": {"cell": {"a": 4.84, "c": 24.854}, "sites": [["Rb", "3a", 0, 0, 0], ["V", "3b", 0, 0, 0.5], ["S", "6c", 0, 0, 0.2344], ["O", "6c", 0, 0, 0.2928], ["O", "18f", 0.029, 0.3946, 0.8808]], "relaxed_in": "r²SCAN+U (U = 1 eV on V)", "starting_structure": "a calculated one from the Alexandria database"}, "ground_state": {"method": "r²SCAN+U", "program": "dft", "energy_above_hull_meV_per_atom": 0, "band_gap_eV": 1.65, "magnetic_order": "ferromagnetic", "kind_of_order_is_decided_in_this_method": false}, "notes_on_the_results": {"notes": ["Both edges belong to the majority spin.", "The remaining notes are on the crystal's structure and ground state.", "The magnetic order is undecided, since the lowest states are too close to rank with confidence."]}, "run_times": {"this_property": ["HSE06 single point with band energies (12 atoms, 49 k-points, bands at 3 k-points, spin-polarised): 24 s on 16 vCPUs (AMD EPYC)."]}}